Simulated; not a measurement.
{"formula": "BaScO3", "space_group": "Pm-3m", "property": "magnetic ordering temperature, exchange couplings and magnons", "method": {"name": "r²SCAN linear response, with a classical Monte Carlo", "program": "The DFT code and UppASD 6.0.2"}, "notes": ["These values belong to the calculated collinear order, which may well not be the real one, and another order would have others.", "The spins are turned slightly, with all the electrons free to relax, and the energy is mapped on E = −Σ J e·e over pairs of unit vectors, so a positive J favours parallel spins.", "The Curie–Weiss temperature is much rougher than an ordering temperature, and can have the wrong sign where couplings compete.", "A coupling's neighbours are the number of such pairs that an atom of its first site has, on average.", "The remaining notes are on the crystal's structure and ground state.", "Without a U, r²SCAN can turn an insulating oxide or halide with moments into a metal.", "r²SCAN can give a metal moments that are too large, or that the real one lacks, and can choose the wrong order."], "caution": "Some of these results are doubtful; see the notes after them.", "structure": {"cell": {"a": 4.177}, "sites": [["Ba", "1a", 0, 0, 0], ["Sc", "1b", 0.5, 0.5, 0.5], ["O", "3c", 0, 0.5, 0.5]], "relaxed_in": "r²SCAN", "starting_structure": "a calculated one from the Materials Project"}, "values": {"curie_temperature_K": 315, "mean_field_temperature_K": 424, "curie_weiss_temperature_K": 424, "model_keeps_the_order": true, "magnon_bandwidth_meV": 1110, "spin_wave_stiffness_meV_Å2": 1040, "exchange_stiffness_pJ_per_m": 5.7, "mean_spins_with_what_they_induce_μB": {"O": 0.33}, "chief_couplings": [{"pair": "O–O", "distance_Å": 2.95, "neighbours": 8, "J_meV": 12.9}, {"pair": "O–O", "distance_Å": 4.18, "neighbours": 4, "J_meV": 2.6}, {"pair": "O–O", "distance_Å": 4.18, "neighbours": 2, "J_meV": 1.4}, {"pair": "O–O", "distance_Å": 5.12, "neighbours": 16, "J_meV": -2.0}, {"pair": "O–O", "distance_Å": 5.91, "neighbours": 8, "J_meV": 3.0}, {"pair": "O–O", "distance_Å": 5.91, "neighbours": 4, "J_meV": 1.3}, {"pair": "O–O", "distance_Å": 7.82, "neighbours": 32, "J_meV": -0.17}]}, "ground_state": {"method": "r²SCAN", "program": "dft", "energy_above_hull_meV_per_atom": 101, "magnetic_order": "ferromagnetic"}, "notes_on_the_results": {"notes": ["No d or f shell in it has a moment of over 0.25 μB, so the model takes the atoms with the largest moments for its spins. Such moments needn't act as rigid spins, so its temperatures may be far off.", "An oxide or a halide without a gap is often a false metal, whose couplings can be far from the real crystal's.", "In this calculation it is a metal.", "All of one atom's couplings add up to: O +109 meV. The model fades them out between 12 and 24 Å, and each sum is of the faded ones, though the chief couplings are given whole.", "In the model this order is stable against every small turn, so no spiral, canting or other order lies lower.", "Moments this small change their size as they turn, which the model leaves out, so the temperatures may be wrong by a factor of two or more.", "The magnons are from linear spin-wave theory without anisotropy. The higher magnons would be broadened by the electrons' spin flips. The model holds these small moments at a fixed size, so its magnons may be far off.", "The response is on a k-mesh of 1,372 points, with a smearing of 0.1 eV.", "A metal's distant couplings converge slowly. In our test on 142 metals of up to 16 atoms, by the force theorem, a k-mesh 1.5 times as fine, with the couplings faded out by 36 Å, changed the mean-field temperature by a median 1%. It changed those stiffnesses and magnon speeds that we would give as values by a median 3%, and one in ten by over 14%, and it reversed the order's stability against small turns in 9 of the metals."]}, "run_times": {"this_property": ["r²SCAN single point (5 atoms, 256 k-points, spin-polarised, light settings): 8 s on 4 vCPUs (AMD EPYC).", "r²SCAN single point with exchange couplings (5 atoms, 1,372 k-points, spin-polarised): 5.4 min on 4 vCPUs (Intel Xeon).", "UppASD, classical Heisenberg Monte Carlo temperature scan with the model's ground state and spin waves (3 spins and 3,549 couplings per cell, supercells of some thousands of spins): 4.2 min on 4 vCPUs (AMD EPYC).", "Together these used 39 vCPU-minutes."]}}